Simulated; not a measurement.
{"material": "amorphous Sn₃₄Ga₃₃In₃₃ oxide", "nominal_atomic_percent": {"Ga": 12.36, "In": 12.36, "O": 62.55, "Sn": 12.73}, "how_its_cells_were_made": "The learned potential PET-MAD-S 1.6 cooled 6 melts of about 100 atoms (starting temperature 3600 to 4100 K) at 80 to 91 K/ps, with its pressure corrected to DFT's, to 45% of their starting temperature, and then to 300 K in a few ps. VASP, in r²SCAN+rVV10 without spin, then relaxed each glass's atoms and volume at 0 K. Springs kept the hot anions from pairing. So fast a quench leaves more disorder than a real glass has, and the composition may really crystallise or unmix.", "cell": "Number 6 of 6. One cell's values scatter about the glass's.", "atoms_in_the_cell": {"Ga": 12, "In": 12, "O": 62, "Sn": 13}, "structure": {"method": "A learned potential's quench, last relaxed in r²SCAN+rVV10 by our DFT code.", "cubic_cell_side_angstrom": 10.643, "positions_angstrom": {"Ga": [[0.56, 3.6, 4.12], [9.55, 0.78, 3.91], [8.27, 5.4, 0.79], [9.71, 9.42, 1.55], [9.37, 7.92, 9.8], [6.91, 5.65, 8.77], [8.52, 7.15, 6.68], [10.42, 6.19, 4.96], [3.12, 7.96, 0.45], [9.8, 4.12, 8.93], [4.84, 2.47, 7.81], [7.64, 8.42, 3.98]], "In": [[7.27, 0.58, 6.16], [1.71, 2.44, 9.58], [0.98, 9.13, 4.58], [5.41, 8.68, 8.23], [10.34, 9.74, 7.53], [10.39, 1.95, 6.85], [3.8, 5.39, 9.39], [9.52, 2.6, 1.39], [2.82, 10.33, 7.39], [6.55, 0.51, 2.72], [5.33, 6.03, 5.88], [4.55, 0.02, 0.02]], "O": [[0.81, 3.62, 8.03], [7.46, 5.63, 6.93], [5.65, 4.33, 9.22], [2.25, 1.77, 0.91], [6.26, 9.26, 10.23], [10.53, 0.06, 5.41], [10.58, 2.2, 3.13], [2.31, 6.9, 9.81], [4.13, 4.07, 5.76], [2.7, 9.64, 0.86], [5.39, 6.62, 8.06], [7.76, 2.13, 9.31], [10.33, 7.68, 0.81], [2.32, 6.83, 1.74], [8.2, 8.46, 2.18], [4.96, 3.52, 1.11], [8.61, 2.0, 5.16], [5.48, 0.28, 4.75], [0.34, 8.51, 9.01], [6.39, 7.94, 5.36], [3.32, 3.44, 8.36], [6.23, 2.55, 6.48], [1.52, 5.18, 5.14], [1.5, 4.46, 2.7], [9.58, 4.58, 4.59], [6.62, 0.91, 0.62], [8.18, 4.64, 9.69], [3.02, 2.1, 3.48], [1.4, 8.73, 6.67], [2.72, 5.89, 7.47], [4.2, 9.04, 6.53], [6.43, 10.45, 7.89], [8.75, 0.67, 2.17], [4.07, 4.8, 3.04], [10.58, 5.85, 9.4], [9.1, 9.77, 10.4], [7.98, 10.21, 4.39], [4.76, 7.12, 0.32], [1.26, 2.66, 5.58], [7.57, 3.58, 1.42], [0.84, 7.23, 3.86], [8.94, 0.53, 7.66], [0.46, 10.11, 2.67], [3.95, 7.06, 4.59], [3.7, 9.52, 9.11], [3.75, 1.46, 6.62], [6.88, 6.02, 1.94], [10.36, 2.77, 10.18], [4.88, 1.7, 9.46], [6.04, 2.51, 3.56], [8.49, 8.32, 8.04], [1.19, 0.79, 8.13], [8.99, 7.53, 4.93], [10.31, 6.44, 6.81], [2.89, 9.78, 4.03], [9.91, 4.92, 1.4], [5.84, 8.84, 2.87], [4.5, 0.49, 2.02], [9.07, 3.52, 7.3], [7.73, 6.97, 10.3], [2.32, 4.41, 0.13], [6.66, 4.92, 4.58]], "Sn": [[2.29, 4.05, 6.67], [7.94, 3.85, 5.72], [2.55, 6.07, 3.59], [6.35, 2.81, 10.48], [6.04, 4.35, 2.71], [4.55, 2.16, 4.89], [2.52, 0.29, 2.38], [6.47, 7.87, 1.1], [0.84, 5.94, 0.64], [1.18, 7.01, 8.04], [4.7, 9.0, 4.62], [3.04, 3.42, 1.83], [7.65, 0.17, 9.5]]}}, "density": {"method": "The volume that VASP's r²SCAN+rVV10 gave after the learned potential's quench.", "known_error": "It was 4% from the measured density (root mean square) in 45 oxide glasses and dense films.", "g_per_cm3": 6.54}, "thermal_conductivity": {"method": "Calculated by the harmonic theory of Allen and Feldman, in r²SCAN+rVV10 without spin, by our plane-wave PAW DFT code. That relaxed the cell's atoms again at its volume, to 0.003 eV/Å, and found its force constants by perturbation theory, at 500 eV and Γ. They were interpolated to 4×4×4 wavevectors, with the long-ranged forces of the Born charges. A mode's diffusivity sums its couplings to the others by the heat flux, and we gave that sum's delta function a Gaussian's standard deviation of 1.1 meV, which is four spacings of the lower half of the modes. The modes have Bose–Einstein statistics, and the structure is frozen at every temperature. Anharmonicity, the long free paths of sound waves, any electrons' heat and a film's interfaces are left out.", "known_error": "It usually reads low, and it failed its check on films. For about 55 bulk oxide glasses at room temperature, it gave a median 0.8 of the measured value, and 0.65 to 1.1 for eight in ten. About a quarter of those were measured as diffusivities, which we multiplied by our own heat capacities. For 19 oxide and nitride films the median was 0.8 too, but that range was 0.5 to 1.6, and it predicted the changes between one laboratory's films no better than assuming none. In–Zn and In–Ga–Zn oxides read 0.45 to 0.75, and no oxide of Hf or Zr could be checked. Other temperatures are nearly unchecked, and the cold values can be much lower still, as Si₃N₄'s was at 100 K.", "at_300_k_w_per_m_k": 0.85, "along_x_y_and_z_at_300_k_w_per_m_k": [0.824, 0.823, 0.903], "by_temperature_w_per_m_k": {"100 K": 0.45, "150 K": 0.606, "200 K": 0.717, "250 K": 0.795, "300 K": 0.85, "400 K": 0.917, "500 K": 0.954, "600 K": 0.976}}, "dielectric_response": {"method": "Perturbation theory in r²SCAN+rVV10 by our DFT code, on a shifted 2×2×2 mesh, with the ions' part from the harmonic modes at Γ. One soft mode can dominate that part in a cell.", "known_error": "These weren't themselves checked against measurements. In 356 oxide cells both constants were a median 2% above those of a method in VASP, whose static constant erred by about 25% against measured oxides. That one was 1.6 to 1.8 times too high for five of nine films with much La or Zr, and only 0.4 to 0.6 of the four highest measured constants, those of Nb₂O₅, SrTa₂O₆, LaLuO₃ and a bismuth borate.", "electronic_dielectric_constant": 4.27, "static_dielectric_constant": 16.2, "mean_born_charges_e": {"Ga": 3.06, "In": 3.33, "O": -2.11, "Sn": 4.15}}, "run_times": ["r²SCAN+rVV10 relaxation, perturbation theory with a field and Allen–Feldman sums in our DFT code (99 atoms): 609 s on 16 vCPUs (AMD EPYC)."]}